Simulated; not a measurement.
{"material": "amorphous As₄₇Se₅₃", "nominal_atomic_percent": {"As": 47.0, "Se": 53.0}, "how_its_cells_were_made": "A learned potential (a NEP) cooled 6 melts of about 100 atoms (starting temperature 1200 K) at 0.7 K/ps, under 0.3 GPa, and another, PET-MAD, annealed them. VASP, in r²SCAN+rVV10 without spin, then relaxed each glass's atoms and volume at 0 K. The melts were cooled under a load, which was chosen to bring six trial glasses near their measured densities. So fast a quench leaves more disorder than a real glass has, and the composition may really crystallise or unmix.", "cell": "Number 3 of 6. One cell's values scatter about the glass's.", "atoms_in_the_cell": {"As": 46, "Se": 52}, "structure": {"method": "A learned potential's quench, last relaxed in r²SCAN+rVV10 by our DFT code.", "cubic_cell_side_angstrom": 14.086, "positions_angstrom": {"As": [[2.8, 13.7, 13.92], [3.94, 11.98, 7.66], [1.61, 10.69, 9.29], [2.4, 8.26, 9.45], [6.16, 0.55, 1.29], [2.7, 3.5, 11.53], [4.28, 7.98, 2.1], [9.37, 9.8, 5.93], [11.92, 12.06, 1.07], [4.82, 11.24, 1.37], [10.64, 1.84, 12.05], [12.61, 10.26, 4.3], [1.89, 7.49, 1.52], [9.54, 13.73, 9.59], [12.69, 5.13, 5.06], [7.96, 2.19, 5.08], [7.47, 12.83, 8.51], [8.63, 6.84, 12.72], [9.25, 5.51, 3.39], [0.53, 0.2, 0.76], [8.37, 12.85, 13.35], [6.55, 3.47, 11.68], [1.0, 1.73, 11.39], [4.58, 10.43, 10.85], [6.86, 7.69, 11.16], [5.47, 3.73, 2.3], [3.11, 4.4, 2.72], [7.75, 4.68, 13.47], [1.77, 9.26, 5.99], [8.93, 1.86, 8.49], [0.53, 2.16, 3.87], [6.03, 9.47, 5.95], [4.62, 4.82, 8.83], [0.55, 3.07, 7.61], [9.17, 13.59, 2.75], [9.18, 12.26, 6.24], [10.25, 7.76, 10.16], [12.06, 7.42, 11.92], [6.46, 9.79, 12.43], [7.43, 4.37, 6.33], [13.52, 0.87, 7.16], [5.91, 6.08, 0.26], [12.79, 8.56, 1.25], [11.9, 4.64, 10.52], [13.59, 8.32, 10.16], [14.06, 5.88, 13.38]], "Se": [[11.36, 9.15, 13.39], [3.47, 6.51, 3.88], [13.89, 10.57, 10.87], [4.74, 8.96, 8.95], [8.48, 11.65, 1.36], [4.63, 13.31, 2.61], [11.09, 4.09, 12.77], [12.35, 2.99, 4.0], [5.07, 3.98, 6.58], [10.39, 5.69, 5.5], [8.21, 1.66, 11.75], [5.22, 12.57, 9.86], [7.15, 5.89, 4.46], [13.77, 11.51, 2.54], [7.66, 9.82, 4.2], [8.36, 11.07, 11.71], [0.96, 4.93, 10.77], [3.19, 0.04, 6.99], [1.79, 7.27, 7.41], [0.1, 8.39, 4.47], [1.09, 8.02, 13.31], [1.77, 3.34, 5.58], [2.13, 13.68, 11.63], [3.93, 10.02, 3.33], [5.3, 2.09, 3.95], [6.91, 4.73, 9.67], [0.31, 2.25, 13.69], [5.99, 13.33, 13.3], [3.74, 2.72, 9.48], [10.09, 1.77, 6.43], [12.92, 4.73, 7.46], [4.89, 6.9, 12.28], [4.8, 2.32, 0.38], [7.66, 7.66, 0.71], [6.66, 0.88, 7.89], [2.49, 5.35, 0.54], [10.8, 12.41, 8.02], [12.57, 6.2, 1.32], [7.78, 9.09, 7.6], [10.66, 12.64, 4.37], [9.8, 5.49, 9.61], [5.68, 11.9, 6.04], [13.39, 12.79, 13.42], [11.08, 0.24, 1.5], [11.1, 8.98, 2.95], [11.57, 2.33, 9.84], [0.1, 0.11, 5.01], [11.89, 8.33, 8.48], [8.96, 3.09, 3.1], [2.75, 11.31, 0.07], [0.29, 10.63, 7.27], [1.32, 14.06, 8.45]]}}, "density": {"method": "The volume that VASP's r²SCAN+rVV10 gave after the learned potential's quench.", "known_error": "It was about 4% under the measured density in 32 chalcogenide glasses and films.", "g_per_cm3": 4.49}, "thermal_conductivity": {"method": "Calculated by the harmonic theory of Allen and Feldman, in r²SCAN+rVV10 without spin, by our plane-wave PAW DFT code. That relaxed the cell's atoms again at its volume, to 0.003 eV/Å, and found its force constants by perturbation theory, at 300 eV and Γ. They were interpolated to 4×4×4 wavevectors, with the long-ranged forces of the Born charges. A mode's diffusivity sums its couplings to the others by the heat flux, and we gave that sum's delta function a Gaussian's standard deviation of 0.4 meV, which is four spacings of the lower half of the modes. The modes have Bose–Einstein statistics, and the structure is frozen at every temperature. Anharmonicity, the long free paths of sound waves, any electrons' heat and a film's interfaces are left out.", "known_error": "It usually reads low, and it failed its check on changes. For about 35 chalcogenide glasses and films at room temperature, it gave a median of about 0.75 of the measured value, and 0.6 to 1.15 for eight in ten. Most bulk selenides read about 0.7, as did Ge₂Sb₂Te₅, the best-measured film, while one laboratory's films and two Te-rich glasses mostly read high. It followed the changes among bulk Ge–Ga–Se glasses, but among like tellurides it did worse than assuming none. Other temperatures are unchecked, and many such glasses soften or crystallise below 600 K.", "at_300_k_w_per_m_k": 0.144, "along_x_y_and_z_at_300_k_w_per_m_k": [0.157, 0.139, 0.137], "by_temperature_w_per_m_k": {"100 K": 0.129, "150 K": 0.137, "200 K": 0.141, "250 K": 0.143, "300 K": 0.144, "400 K": 0.145, "500 K": 0.146, "600 K": 0.146}}, "dielectric_response": {"method": "Perturbation theory in r²SCAN+rVV10 by our DFT code, on one shifted k-point, with the ions' part from the harmonic modes at Γ. One soft mode can dominate that part in a cell.", "known_error": "These weren't checked against measurements, and defect levels in a quenched cell's gap can inflate them. In 99 chalcogenide cells the electronic constant was a median 6% above that of a method in VASP, and the static one 9%. In this cell, the program warned that the k-points may be too few for this response.", "electronic_dielectric_constant": 9.17, "static_dielectric_constant": 15.0, "mean_born_charges_e": {"As": 1.42, "Se": -1.26}}, "run_times": ["r²SCAN+rVV10 relaxation, perturbation theory with a field and Allen–Feldman sums in our DFT code (98 atoms): 1,041 s on 16 vCPUs (AMD EPYC)."]}